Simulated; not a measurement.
{"formula": "NaCuCoO4", "space_group": "P2/m", "property": "optical response and colour of a metal", "method": {"name": "r²SCAN+U (U = 2.3 eV on Co)", "program": "dft", "known_error": "In our tests on 21 metals, its reflectance near 633 nm missed the measured one by 4 percentage points in the median, but by 19 to 28 in copper, TiN and AuAl₂, and in an earlier test by 38 in VN."}, "notes": ["The spectrum is that of independent particles, without local fields or spin–orbit coupling. The free electrons' damping isn't calculated, but taken as 0.1 eV. The transitions between bands are smeared by 0.1 eV, and their lifetimes, which would smooth peaks and dips, are left out.", "A reflectance is a flat surface's at normal incidence, and the colour is that of its mirror reflection in daylight. They and ε are means over polarisations. The film is free-standing and has that mean ε, and the sunlight is AM1.5G. The sphere is far smaller than the wavelength, and a value for a range is a mean over photon energy. The dip is the lowest clear local minimum from 390 to 750 nm, and its place is only rough.", "These are the figures of the magnetic order that is given, and can change much with that order. The plasma energy and colour can be far off if the moments are false.", "The lowest plasmon is taken as the first energy at which ε₁ rises through zero with an ε₂ under 2, or under 5 if that zero is sharp. The strongest peak of energy loss can lie far higher.", "The remaining notes are on the crystal's structure and ground state.", "r²SCAN binds monovalent Cu in oxides too weakly against divalent Cu and the metal, by about 0.1 eV for each Cu atom in our test against measurement. So it makes Cu₂O unstable against CuO and Cu, though the real one is stable.", "r²SCAN+U can choose the wrong magnetic order, or give one to a crystal that really has none."], "caution": "The crystal's structure or ground state is in some doubt; see the notes after the results.", "structure": {"cell": {"a": 4.853, "b": 2.862, "c": 5.709, "beta": 108.15}, "sites": [["Na", "1a", 0, 0, 0], ["Cu", "1f", 0, 0.5, 0.5], ["Co", "1g", 0.5, 0, 0.5], ["O", "2m", 0.2349, 0, 0.6803], ["O", "2n", 0.2727, 0.5, 0.3159]], "relaxed_in": "r²SCAN+U (U = 2.3 eV on Co)", "starting_structure": "a calculated one, made by putting other elements into a structure from the Materials Project or the Crystallography Open Database and relaxing it with the learned potential PET-OMat"}, "values": {"unscreened_plasma_energy_of_free_electrons_eV": 1.82, "least_unscreened_plasma_energy_over_polarisations_eV": 0.5, "polarisation_of_plasmon_and_onset": "in the direction in which the crystal conducts best", "lowest_plasmon_eV": 6.98, "interband_onset_eV": null, "reflectance_percent": {"450 nm": 20, "550 nm": 33, "633 nm": 34, "650 nm": 33}, "permittivity_at_633_nm": {"ε1": 3.6, "ε2": 9.4}, "dip_in_reflectance": {"wavelength_nm": 420, "reflectance_percent": 18}, "interband_ε2": {"0.5 eV": 4.2, "0.75 eV": 3.8, "1 eV": 5.0, "1.25 eV": 6.4, "1.5 eV": 7.0, "2 eV": 9.2, "3 eV": 3.1, "5 eV": 5.5}, "colour_CIELAB": {"L*": 64, "a*": -3, "b*": 18, "C*": 18}, "sunlight_absorbed_by_an_opaque_piece_percent": 71, "daylight_through_a_10_nm_film_percent": 56, "width_of_hyperbolic_range_eV": 0.32, "absorption_of_a_small_sphere_in_water_um2_per_um3": {"400 to 700 nm": 20, "700 to 1350 nm": 6.0}, "mean_interband_ε2_from_800_to_2500_nm": 5.3}, "ground_state": {"method": "r²SCAN+U", "program": "dft", "energy_above_hull_meV_per_atom": 70, "magnetic_order": "ferromagnetic"}, "notes_on_the_results": {"notes": ["The free electrons' plasma energy is 1.82 eV (2.5 along a, 1.9 along b and 0.5 perpendicular to the ab plane). The plasmon is given for light polarised in the direction in which the crystal conducts best. That polarisation's ε₁ first rises through zero at 0.70 eV, but with an ε₂ of 4.1 that is too damped to count as a plasmon. With such a loss a zero counts only if its width is under a fifth of its energy, and this one's width is 0.15 eV, which depends on the assumed damping. The lowest zero that is sharp, or has little loss, is the plasmon at 6.98 eV.", "Up to 8 eV, the mean ε₂ of the transitions between bands has local peaks of 9.3 at 2.0 eV and 6.4 at 4.6 eV. For light polarised in the direction in which the crystal conducts best, the ε₂ of the transitions between bands is already over 1 at 0.3 eV, the lowest energy that is looked at, so no onset is given. A clear window, in which it stays under 1 just above the plasmon, is looked for only where the plasmon lies under 5 eV.", "At 633 nm, by axis, ε is 1.1 + 14i at 18° from a, 4.3 + 10i along b and 5.4 + 4.3i at 36° from c. Depending on the polarisation, the reflectance runs from 18 to 48%, a contrast of 29 points by the unrounded values.", "Between 0.5 and 5 eV, a small sphere of it in water absorbs with its most prominent peak at 2.56 eV, where its cross-section for each volume is 29 μm² per μm³ and ε is −1.4 + 3.7i for the polarisation that absorbs most. By 5 eV that cross-section has risen further, to 54. The sphere's plasmon needs ε₁ near −3.5 and a small ε₂.", "From 0.3 eV, the lowest energy that is looked at, to 0.62 eV the crystal is hyperbolic: ε₁ is negative for one polarisation and positive for another, and in both larger in size than ε₂. The loss matters least at 0.44 eV, where ε is −23 + 12i along a and 4.4 + 1.1i perpendicular to the ab plane. Its upper end is set by the negative ε₁, and just beyond it ε is −4.5 + 4.6i at 4° from a.", "The remaining notes are on the crystal's structure and ground state.", "One compound that might be among its lowest competing phases, Cu₅Co₁₉O₃₂ (structure by analogy, space group R3m, with 56 atoms in its primitive cell), went uncalculated, so the energy above the hull may be too low.", "The crystal comes out as a metal with its U, which suits insulators: a U favours moments, and an order of charges or orbitals that would open a gap can be missed."]}, "run_times": {"this_property": ["r²SCAN+U single point with independent-particle optics (7 atoms, 1,280 k-points, 640-point k-mesh for the optics, 67 bands, k·p interpolation between the k-points, spin-polarised): 39 s on 16 vCPUs (Intel Xeon)."]}}